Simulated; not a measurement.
{"formula": "YNi12B6", "space_group": "Cmc2_1", "property": "orbital make-up of the electronic states", "method": {"name": "r²SCAN, with Löwdin's projections of the states", "program": "our DFT code", "known_error": "In our tests on 61 crystals, our DFT code and VASP agreed within 0.05 eV on a centre and 1 point on a share nine times in ten, but another choice of orbitals often changes a share by 10 to 60% of itself, and typically moves a centre by 0.1 eV, or by 0.3 for an early metal's d and 0.7 for a metal's p."}, "notes": ["Our DFT code projects the states on free atoms' orbitals, made orthogonal by Löwdin's method, and our own script averages over energy, so counts and shares are approximate.", "A shell's centre is the mean energy of the middle 80% of its filled states, over all its element's atoms, and its marks are the means around their 10% and 90% points. Its count includes its share of the bonds, so a formally empty shell has one too.", "Energies are from the Fermi level, and states are counted down to −12 eV, or −17 for Y 4d and B 2p. A shell may have gaps between its marks, so its centre is a mean and needn't be a level. Weight in a distant band can pull a mark far out, and the centre too.", "Densities of states are of both spins, and are converged to about 5%, except beside narrow peaks and in dips. Those at the Fermi level are averaged over about 0.1 eV, so beside a steep edge they take in its tail.", "The rest of the states lies in shells that aren't named, such as most elements' outer s, or in no orbital, as between the atoms. Most metals' empty p shells aren't projected on, so their neighbours' counts and shares take in part of that weight.", "The d shell of Y is wide enough to take in part of the neighbours' states, so its weight in the filled states and at the Fermi level can be too high."], "values": {"filled_shells": {"Y 4d": {"electrons_per_atom": 1.9, "centre_eV": -3.01, "lower_mark_eV": -7.6, "upper_mark_eV": -0.6}, "Ni 3d": {"electrons_per_atom": 8.8, "centre_eV": -2.44, "lower_mark_eV": -4.7, "upper_mark_eV": -0.8}, "B 2p": {"electrons_per_atom": 2.8, "centre_eV": -4.63, "lower_mark_eV": -7.0, "upper_mark_eV": -1.9}}, "states_at_the_fermi_level_per_eV_per_atom": 0.45, "mean_states_per_eV_per_atom_in_ranges_from_the_fermi_level": {"−1.5 to 0 eV": 1.08, "−0.3 to 0 eV": 0.48, "0 to 0.3 eV": 0.45, "0 to 1.5 eV": 0.36}, "shares_at_the_fermi_level_percent": {"Ni 3d": 68, "B 2p": 17, "Y 4d": 5, "the rest": 10}, "states_at_the_fermi_level_per_eV_per_atom_of_its_element": {"Y 4d": 0.46, "Ni 3d": 0.48, "B 2p": 0.24}}, "structure": {"cell": {"a": 9.479, "b": 7.301, "c": 10.894}, "sites": [["Y", "4a", 0, 0.1669, -0.0006], ["Ni", "4a", 0, 0.2193, 0.396], ["Ni", "4a", 0, 0.4324, 0.5777], ["Ni", "8b", 0.1311, 0.3258, 0.7615], ["Ni", "8b", 0.1311, 0.3431, 0.2194], ["Ni", "8b", 0.1321, 0.0139, 0.24], ["Ni", "8b", 0.1823, 0.1859, 0.5583], ["Ni", "8b", 0.1928, 0.4643, 0.4278], ["B", "4a", 0, 0.1629, 0.6581], ["B", "4a", 0, 0.488, 0.3394], ["B", "8b", 0.2066, 0.1939, 0.3733], ["B", "8b", 0.2155, 0.4579, 0.6104]], "relaxed_in": "r²SCAN", "starting_structure": "a calculated one from the Materials Project"}, "ground_state": {"method": "r²SCAN", "program": "our DFT code", "energy_above_hull_meV_per_atom": 0, "magnetic_order": "none"}, "notes_on_the_results": {"notes": ["Within 1.5 eV of the Fermi level the density of states, per eV and atom and averaged over about 0.1 eV, is highest (1.92) at the lower end of that range. Within 1.5 eV of the Fermi level it is lowest (0.24) at +1.30 eV."]}, "run_times": {"this_property": ["Our DFT code, r²SCAN single point with density of states (38 atoms, 144 k-points, 864-point k-mesh for the density of states): 7.5 min on 16 vCPUs (AMD EPYC)."]}}